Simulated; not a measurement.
{"formula": "Rb3CaZn2F9", "space_group": "P-3m1", "property": "elastic stiffness", "method": {"name": "r²SCAN, from the stresses under strains of about 1% with the atoms relaxed, at 0 K", "program": "dft", "known_error": "In our tests of r²SCAN on semiconductors and insulators without moments, the bulk modulus was typically 6% from the measured one (167 crystals), and the shear modulus 4%, mostly too high (57)."}, "notes": ["The constants are the independent ones, in Voigt's notation, with x along a and y in the plane of a and b.", "The first three moduli are a polycrystal's, as Hill's means of Reuss's and Voigt's bounds, and they give the sound speeds and the Debye temperature. The hydrostatic bulk modulus is a single crystal's, in the limit of zero pressure. The minimum conductivity is Cahill's estimate of what vibrations alone would carry in the same solid fully disordered, at high temperature, and isn't the crystal's.", "An elastically stable crystal can still have unstable vibrations.", "The remaining notes are on the crystal's structure and ground state.", "The gap of a halide in r²SCAN is typically 25 to 35% too narrow, by our tests."], "values": {"bulk_modulus_GPa": 71.8, "shear_modulus_GPa": 35.4, "young_modulus_GPa": 91.2, "poisson_ratio": 0.29, "elastically_stable": true, "elastic_constants_GPa": {"C11": 118, "C12": 48.2, "C13": 50.2, "C33": 113, "C44": 38.0, "C14": -3.1}, "density_g_per_cm3": 4.42, "hydrostatic_bulk_modulus_GPa": 71.8, "bulk_modulus_bounds_GPa": [71.8, 71.8], "shear_modulus_bounds_GPa": [35.2, 35.6], "universal_anisotropy_index": 0.05, "bulk_over_shear_modulus": 2.03, "young_moduli_along_x_y_z_GPa": [88.4, 88.4, 82.8], "linear_compressibilities_along_x_y_z_per_TPa": [4.57, 4.57, 4.79], "longitudinal_sound_speed_km_per_s": 5.19, "transverse_sound_speed_km_per_s": 2.83, "mean_sound_speed_km_per_s": 3.15, "debye_temperature_K": 381, "minimum_lattice_thermal_conductivity_W_per_m_K": 0.99}, "structure": {"cell": {"a": 5.953, "c": 7.316}, "sites": [["Rb", "1a", 0, 0, 0], ["Rb", "2d", "1/3", "2/3", 0.3269], ["Ca", "1b", 0, 0, 0.5], ["Zn", "2d", "1/3", "2/3", 0.8418], ["F", "3e", 0.5, 0, 0], ["F", "6i", 0.1744, 0.8256, 0.679]], "relaxed_in": "r²SCAN", "starting_structure": "a calculated one from the Alexandria database"}, "ground_state": {"method": "r²SCAN", "program": "dft", "energy_above_hull_meV_per_atom": 2, "magnetic_order": "none"}, "run_times": {"this_property": ["r²SCAN relaxation in a fixed cell for the elastic constants, 4 runs (15 atoms, 100 k-points): from 10 s to 14 s (both of those: 3 steps) on 16 vCPUs (Intel Xeon), summing to 49 s."]}}